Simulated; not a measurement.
{"formula": "KSrBeCl5", "space_group": "C2/c", "property": "band gap", "method": {"name": "HSE06, without phonons or spin–orbit coupling, but for the values that name the coupling", "program": "dft"}, "structure": {"cell": {"a": 8.732, "b": 11.717, "c": 9.688, "beta": 112.86}, "sites": [["K", "4e", 0, 0.3624, 0.25], ["Sr", "4a", 0, 0, 0], ["Be", "4e", 0, 0.6878, 0.25], ["Cl", "4e", 0, 0.1106, 0.25], ["Cl", "8f", 0.1274, 0.2132, 0.6581], ["Cl", "8f", 0.1567, 0.4139, 0.9184]], "relaxed_in": "r²SCAN+rVV10", "starting_structure": "a calculated one from the Alexandria database"}, "values": {"band_gap_eV": 6.8, "gap_type": "direct", "valence_top_at": "Γ", "conduction_bottom_at": "Γ", "least_direct_gap_eV": 6.8, "band_gap_with_spin_orbit_eV": 6.79}, "ground_state": {"method": "r²SCAN+rVV10", "program": "dft", "energy_above_hull_meV_per_atom": 77, "band_gap_eV": 6.01, "magnetic_order": "none"}, "notes_on_the_results": {"notes": ["The gap with spin–orbit coupling is HSE06's, less the 0.01 eV that the coupling takes from the gap in r²SCAN on this structure."], "on_the_method": {"known_error": "In our tests on 19 halides to which it gave over 6 eV, HSE06 was 2 eV narrower than the measured gap on average."}}, "run_times": {"this_property": ["HSE06 single point with band energies (16 atoms, 18 k-points, bands at 4 k-points): 23 s on 16 vCPUs (Intel Xeon).", "r²SCAN single point (16 atoms, 24 k-points): 13 s on 4 vCPUs (Intel Xeon).", "r²SCAN single point (16 atoms, 100 k-points): 8 s on 16 vCPUs (Intel Xeon).", "r²SCAN single point with band energies (16 atoms, 24 k-points, bands at 55 k-points): 15 s on 16 vCPUs (Intel Xeon).", "r²SCAN single point with band energies (16 atoms, 24 k-points, bands at 5 k-points): 18 s on 4 vCPUs (Intel Xeon).", "r²SCAN+SOC single point with band energies (16 atoms, 24 k-points, with a search for the band edges over many further k-points): 18 s on 16 vCPUs (Intel Xeon).", "Together these used 19 vCPU-minutes.", "Of these, the runs added for a study of the band edges with spin–orbit coupling (methods run: r²SCAN, r²SCAN+SOC) used 13 vCPU-minutes.", "A calculation may also rest on runs that weren't added for it."]}}